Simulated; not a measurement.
{"formula": "Ta3W", "space_group": "Cmcm", "property": "plasma frequency and Fermi velocity", "method": {"name": "r²SCAN", "program": "The DFT code and BoltzTraP2 26.3.1", "known_error": "In our tests on 28 metals, its plasma frequencies missed the measured ones by 13% in the median and were mostly too high, most of all in the magnets Fe and FeSn, at 1.7 and 2.6 times the measured."}, "notes": ["BoltzTraP2 interpolated the bands from 12615 irreducible k-points. The sums over the Fermi surface are at 300 K, without spin–orbit coupling. The plasma frequency is Drude's, unscreened. All electrons are taken to have one mean free path λ, which isn't calculated. Correlations that make electrons heavier are left out."], "caution": "The crystal's structure or ground state is in some doubt; see the notes after the results.", "values": {"plasma_frequency_eV": 6.72, "rms_fermi_velocity_1e5_m_per_s": 5.81, "resistivity_times_mean_free_path_1e-16_ohm_m2": 6.79, "lowest_plasma_frequency_eV": 5.99, "highest_plasma_frequency_eV": 7.57, "resistivity_times_mean_free_path_along_best_axis_1e-16_ohm_m2": 5.35, "resistivity_times_mean_free_path_along_worst_axis_1e-16_ohm_m2": 8.39}, "structure": {"cell": {"a": 6.546, "b": 9.225, "c": 4.612}, "sites": [["Ta", "4c", 0, 0.1205, 0.25], ["Ta", "8g", 0.244, 0.3748, 0.25], ["W", "4c", 0, 0.6272, 0.25]], "relaxed_in": "r²SCAN", "starting_structure": "a calculated one from the Alexandria database"}, "ground_state": {"method": "r²SCAN", "program": "dft", "energy_above_hull_meV_per_atom": 19, "magnetic_order": "none"}, "notes_on_the_results": {"notes": ["The plasma frequency is 7.57 eV along a, 6.48 along c and 5.99 along b, with a root mean square of 6.72.", "The resistivity times λ is 5.35 × 10⁻¹⁶ Ω m² along a, 7.35 along c and 8.39 along b, with a harmonic mean of 6.79.", "The remaining notes are on the crystal's structure and ground state.", "The crystal lies 19 meV per atom above another structure of this formula, one from Alexandria in space group Immm."]}, "run_times": {"this_property": ["r²SCAN single point with band energies (8 atoms, 288 k-points, bands at 96 k-points): 15 s on 4 vCPUs (AMD EPYC).", "r²SCAN single point with band energies, 19 runs (8 atoms, 288 k-points): from 9 s (bands at 320 k-points) to 30 s (bands at 1,576 k-points) on 16 vCPUs (AMD EPYC), summing to 6.2 min.", "BoltzTraP2, band interpolation and Boltzmann transport, 4 runs (8 atoms, 10 bands): from 12 s (244 irreducible k-points) to 26 s (1,658 irreducible k-points) on 4 vCPUs (AMD EPYC), summing to 64 s.", "BoltzTraP2, band interpolation and Boltzmann transport, 2 runs (8 atoms, 10 bands): 64 s (4,421 irreducible k-points) and 10 min (12,615 irreducible k-points) on 32 vCPUs (Intel Xeon).", "Together these used 7.6 vCPU-hours."]}}